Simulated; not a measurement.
{"material": "amorphous SiO₂/largely crystalline HfO₂ with an oxide layer of 50% Bi and 50% Sc, at 3.6×10¹⁴ cations/cm²", "family": "thinner and thicker dipole layers between amorphous silica and largely crystalline hafnia", "design": {"dopant": "Sc", "codopant": "Bi", "share": 50, "cations": 4}, "added_cations_1e14_per_cm2": {"Bi": 1.81, "Sc": 1.81}, "method": "Learned potentials made this structure. NEP89 quenched the two films, and PET-MAD relaxed them, and then, with every mass set to 25 u, melted the middle of the stack at 5000 K, held it at 3200 K for 4.5 ps, cooled it to 1400 K in 9 ps and then to 100 K, and relaxed it. r²SCAN at 500 eV (PAW, Γ point, dipole correction) then relaxed it for up to 12 steps, towards 0.12 eV/Å. Atoms tagged 0 stayed where the potentials put them, and those tagged 2 moved as one body. The undoped stacks' and crystalline oxides' values were calculated beforehand in the DFT code, with the same PAW files. A threshold shift is the vacuum step of a blank, which is the same stack with a layer of HfO₂, less this stack's. The blank's layer has as many cations as this one. What HSE06 adds to the blank is taken from a blank with eight. No cell was tested for whether bonds still join the silica to the hafnia.", "check_against_measurements": "At this dose the method failed its check. With La, Al and Y, mean shifts from the blank were 0.165 V off, where predicting no shift gives 0.166, though the three came out in the measured order. From the stack with no layer, which wasn't the check's zero, they were 0.05 V off. The measured values were interpolated or scaled from other doses, and the other elements and quantities are unchecked at this one. No measured shift was compared for Bi. Measured with Sc alone, in other stacks: −0.05 V for a whole film of its oxide, with fixed charge taken out (Adachi et al., ECS Transactions 11(4), 157, 2007).", "limits": "There is no silicon channel, gate metal or fixed charge, and the layer was put at the interface by hand. The potentials have no explicit long-range electrostatics. PET-MAD's energies favour large dipoles more than r²SCAN's do, so it probably exaggerates differences between layers. The slab's free faces can set its gap. The melt's height is fixed by an assumed volume for each oxide, which the added thickness mostly repeats.", "note": "This is one small glass. Its step scatters from glass to glass by 0.6 to 1.2 V, depending on the layer, so only the mean of many is a prediction. A state's shares are as the DFT code divides it among the atoms, and another division would give other shares.", "zero_of_the_shifts": "The blank only adds HfO₂ to HfO₂, which should shift nothing, yet its vacuum step lies 0.21 ± 0.05 V from that of the stack with no layer, for an unknown cause. So the zero of these shifts is unsure by about that much, and those from the blank were mostly more negative than the measured ones.", "threshold_shift_of_all_cells_V": {"mean": -0.332, "standard_error": 0.062, "cells": 126, "mean_from_the_stack_with_no_layer": -0.119}, "r2SCAN": {"vacuum_step_hafnia_less_silica_eV": -1.874, "slab_gap_eV": 3.833, "highest_filled_state_shares": {"O": 0.95, "Si": 0.03, "Hf": 0.01, "Sc": 0.01, "Bi": 0.0}, "lowest_empty_state_shares": {"O": 0.44, "Si": 0.01, "Hf": 0.18, "Sc": 0.01, "Bi": 0.36}, "threshold_shift_V": 0.342, "largest_force_left_eV_per_angstrom": 0.114, "dopants": {"Bi": {"effective_coordination_number": 3.96, "oxygen_bond_angstrom": 2.251, "share_of_its_oxygens_on_Si": 0.11, "share_of_its_oxygens_on_Hf": 0.89}, "Sc": {"effective_coordination_number": 3.77, "oxygen_bond_angstrom": 2.004, "share_of_its_oxygens_on_Si": 0.75, "share_of_its_oxygens_on_Hf": 0.38}}, "Si_O_Si_bridges": 43, "oxygens_on_one_Si": 10, "O_O_bonds": 0}, "structure_from_the_learned_potentials": {"cell_angstrom": [10.5, 10.5, 28.0], "elements": "O O O O O O Si O Si Si Si O O O O O Si Si Si O O O O O O Si Si Si O O O Si O O O O Si O O O O Si O O O O Si Si O O Si Si O O Si O O O O O Si Si Si Si O O O Si O O O Si O O Hf O O Hf Hf Hf O O O Hf O O O O Hf O O O Hf O O Hf O O O O Hf O Hf O O Hf O O O O O O Hf Hf Hf O Hf Hf O O O Hf Hf O Hf O O O Hf O Hf O O O O O O O O Hf Hf O O Hf O O O Sc O Sc O Bi Bi O", "tags": "0100011001001011101011011001110111101000011011110111000011000001101010102222111211211221221221212221112212222111221111111222111212112121212222111111111111", "positions_angstrom": [[2.609, 7.785, 8.341], [7.444, 5.188, 11.083], [5.663, 5.964, 8.558], [4.306, 8.141, 6.392], [8.296, 1.01, 6.229], [6.294, 7.648, 11.746], [9.127, 2.192, 11.361], [8.242, 5.737, 7.552], [5.286, 4.387, 8.491], [1.792, 5.623, 11.249], [10.488, 8.053, 6.506], [6.395, 3.799, 7.482], [3.326, 2.937, 11.808], [2.153, 3.563, 5.772], [5.505, 3.726, 9.926], [1.064, 9.606, 9.739], [3.978, 4.163, 12.667], [8.825, 5.439, 6.066], [1.278, 8.06, 9.227], [3.838, 4.085, 7.829], [4.46, 1.188, 10.158], [3.266, 5.49, 12.025], [0.274, 1.742, 6.062], [7.547, 2.588, 11.149], [5.351, 1.56, 12.744], [6.728, 1.001, 6.559], [0.624, 3.317, 6.306], [3.692, 10.19, 13.746], [7.868, 7.182, 9.692], [9.671, 0.745, 10.796], [6.477, 1.127, 8.187], [5.587, 0.291, 9.381], [0.738, 5.47, 12.425], [4.958, 9.338, 13.164], [5.608, 4.142, 12.43], [6.797, 8.0, 7.576], [0.767, 3.341, 9.466], [1.538, 8.068, 5.988], [9.853, 0.628, 8.257], [2.889, 5.972, 6.317], [6.051, 10.086, 6.135], [0.992, 9.234, 15.042], [1.295, 1.784, 9.551], [4.785, 4.361, 5.412], [3.069, 0.415, 12.423], [1.715, 4.497, 10.072], [4.073, 1.503, 11.714], [0.259, 0.51, 9.596], [9.567, 6.902, 5.768], [9.942, 3.304, 10.458], [6.261, 9.24, 12.126], [7.589, 6.798, 11.238], [9.976, 4.324, 5.737], [4.895, 9.647, 8.457], [7.15, 6.618, 8.37], [6.222, 2.207, 5.575], [10.429, 8.758, 13.928], [1.472, 7.083, 10.518], [7.487, 4.775, 5.303], [0.604, 3.731, 7.861], [3.409, 4.463, 6.295], [5.507, 8.925, 7.138], [6.265, 3.812, 5.861], [6.559, 3.874, 11.148], [1.055, 8.16, 16.336], [0.049, 7.833, 8.158], [9.284, 1.996, 12.986], [2.859, 7.511, 6.757], [8.768, 7.071, 12.241], [9.984, 9.557, 6.157], [6.273, 10.044, 10.67], [9.77, 0.587, 6.65], [8.871, 3.618, 20.683], [1.878, 8.869, 20.69], [7.121, 10.282, 21.168], [3.621, 1.223, 22.697], [7.09, 7.471, 18.986], [3.84, 0.751, 17.078], [1.916, 3.83, 18.584], [5.373, 2.37, 22.271], [1.817, 5.166, 17.061], [7.282, 1.005, 15.085], [3.626, 8.914, 22.648], [10.496, 0.724, 17.292], [5.382, 4.903, 17.07], [1.874, 6.147, 20.88], [7.124, 6.473, 22.692], [8.809, 4.749, 17.055], [7.123, 5.032, 21.167], [1.874, 3.619, 20.686], [10.057, 5.785, 15.093], [5.376, 3.616, 20.684], [3.622, 10.282, 21.171], [7.121, 10.01, 19.003], [8.873, 8.867, 20.686], [7.119, 6.118, 17.501], [0.124, 6.473, 22.694], [5.372, 0.895, 20.882], [7.123, 1.224, 22.693], [0.408, 2.397, 18.38], [10.489, 6.211, 17.061], [5.445, 2.174, 16.696], [8.872, 2.37, 22.268], [3.624, 3.665, 22.642], [3.452, 7.605, 18.11], [1.875, 7.618, 22.272], [1.873, 0.897, 20.882], [0.122, 1.225, 22.695], [3.625, 6.471, 22.693], [7.107, 2.295, 18.63], [5.699, 7.427, 16.862], [3.684, 4.741, 19.106], [0.123, 10.284, 21.171], [3.623, 5.032, 21.166], [8.833, 8.647, 18.599], [0.07, 10.07, 19.002], [5.309, 3.475, 18.478], [5.658, 2.446, 14.537], [7.125, 4.756, 19.034], [0.216, 7.556, 18.668], [8.812, 10.044, 17.104], [5.374, 7.619, 22.268], [1.873, 2.37, 22.27], [0.122, 8.915, 22.646], [5.402, 8.684, 18.539], [3.706, 10.016, 18.992], [8.958, 2.098, 16.887], [8.873, 0.894, 20.88], [1.844, 8.804, 18.477], [5.371, 8.867, 20.683], [7.172, 0.85, 17.152], [5.478, 10.098, 17.09], [5.374, 6.144, 20.878], [0.045, 4.848, 18.99], [7.121, 8.916, 22.643], [4.039, 0.753, 14.985], [7.123, 3.666, 22.644], [0.281, 0.23, 15.318], [0.12, 3.666, 22.641], [0.123, 5.034, 21.168], [8.874, 7.619, 22.271], [8.874, 6.146, 20.88], [2.529, 9.255, 14.444], [8.922, 3.404, 18.558], [7.124, 3.808, 14.757], [7.589, 9.714, 12.9], [8.715, 7.304, 17.053], [10.227, 6.821, 13.383], [4.042, 3.808, 14.264], [8.828, 0.17, 13.938], [3.42, 2.406, 18.176], [3.84, 6.299, 16.415], [9.137, 3.644, 14.954], [1.961, 10.484, 17.217]]}, "structure_after_r2SCAN": {"cell_angstrom": [10.5, 10.5, 28.0], "elements": "O O O O O O Si O Si Si Si O O O O O Si Si Si O O O O O O Si Si Si O O O Si O O O O Si O O O O Si O O O O Si Si O O Si Si O O Si O O O O O Si Si Si Si O O O Si O O O Si O O Hf O O Hf Hf Hf O O O Hf O O O O Hf O O O Hf O O Hf O O O O Hf O Hf O O Hf O O O O O O Hf Hf Hf O Hf Hf O O O Hf Hf O Hf O O O Hf O Hf O O O O O O O O Hf Hf O O Hf O O O Sc O Sc O Bi Bi O", "tags": "0100011001001011101011011001110111101000011011110111000011000001101010102222111211211221221221212221112212222111221111111222111212112121212222111111111111", "positions_angstrom": [[2.609, 7.785, 8.341], [7.421, 5.254, 11.028], [5.663, 5.964, 8.558], [4.306, 8.141, 6.392], [8.296, 1.01, 6.229], [6.353, 7.753, 11.708], [9.185, 2.285, 11.284], [8.242, 5.737, 7.552], [5.286, 4.387, 8.491], [1.801, 5.63, 11.139], [10.488, 8.053, 6.506], [6.395, 3.799, 7.482], [3.306, 3.083, 11.671], [2.153, 3.563, 5.772], [5.505, 3.726, 9.922], [1.076, 9.637, 9.724], [3.941, 4.297, 12.556], [8.825, 5.439, 6.066], [1.272, 8.098, 9.208], [3.838, 4.085, 7.829], [4.416, 1.278, 9.955], [3.288, 5.63, 11.876], [0.274, 1.742, 6.062], [7.604, 2.668, 11.11], [5.387, 1.73, 12.45], [6.728, 1.001, 6.559], [0.624, 3.317, 6.306], [3.84, 10.422, 13.51], [7.9, 7.22, 9.662], [9.701, 0.812, 10.779], [6.477, 1.127, 8.187], [5.573, 0.329, 9.322], [0.744, 5.369, 12.289], [5.108, 9.53, 13.058], [5.601, 4.231, 12.374], [6.797, 8.0, 7.576], [0.821, 3.364, 9.425], [1.538, 8.068, 5.988], [9.853, 0.628, 8.257], [2.889, 5.972, 6.317], [6.051, 10.086, 6.135], [1.156, 9.577, 14.647], [1.331, 1.806, 9.539], [4.785, 4.361, 5.412], [3.129, 0.528, 12.18], [1.782, 4.558, 9.934], [4.072, 1.665, 11.49], [0.279, 0.545, 9.578], [9.567, 6.902, 5.768], [9.983, 3.382, 10.374], [6.387, 9.362, 12.035], [7.608, 6.853, 11.205], [9.976, 4.324, 5.737], [4.895, 9.647, 8.457], [7.15, 6.618, 8.37], [6.222, 2.207, 5.575], [10.6, 9.065, 13.553], [1.386, 7.148, 10.552], [7.487, 4.775, 5.303], [0.604, 3.731, 7.861], [3.409, 4.463, 6.295], [5.507, 8.925, 7.138], [6.265, 3.812, 5.861], [6.584, 3.918, 11.101], [1.167, 8.626, 16.012], [0.049, 7.833, 8.158], [9.415, 2.184, 12.894], [2.859, 7.511, 6.757], [8.788, 7.064, 12.224], [9.984, 9.557, 6.157], [6.311, 10.162, 10.603], [9.77, 0.587, 6.65], [9.075, 4.106, 20.154], [2.082, 9.357, 20.161], [7.326, 10.771, 20.639], [3.826, 1.711, 22.168], [7.286, 7.948, 18.462], [4.016, 1.195, 16.699], [2.14, 4.308, 18.07], [5.577, 2.858, 21.742], [2.075, 5.69, 16.602], [7.318, 1.322, 14.679], [3.831, 9.402, 22.119], [10.703, 1.189, 16.769], [5.598, 5.355, 16.523], [2.078, 6.635, 20.351], [7.328, 6.962, 22.163], [8.992, 5.212, 16.526], [7.327, 5.521, 20.638], [2.078, 4.108, 20.157], [10.447, 6.282, 14.707], [5.58, 4.104, 20.155], [3.827, 10.77, 20.643], [7.367, 10.494, 18.489], [9.077, 9.355, 20.157], [7.323, 6.599, 16.966], [0.329, 6.962, 22.166], [5.576, 1.384, 20.354], [7.328, 1.712, 22.164], [0.618, 2.906, 17.778], [10.694, 6.67, 16.638], [5.64, 2.604, 16.29], [9.076, 2.859, 21.739], [3.829, 4.153, 22.113], [3.647, 8.082, 17.58], [2.08, 8.106, 21.743], [2.078, 1.385, 20.353], [0.327, 1.713, 22.166], [3.829, 6.96, 22.164], [7.344, 2.782, 18.155], [5.89, 7.882, 16.341], [3.909, 5.244, 18.582], [0.327, 10.772, 20.642], [3.828, 5.521, 20.637], [9.032, 9.12, 18.071], [0.219, 10.568, 18.474], [5.522, 3.97, 17.97], [5.85, 2.765, 14.156], [7.32, 5.248, 18.506], [0.378, 8.03, 18.278], [9.004, 10.492, 16.491], [5.578, 8.107, 21.739], [2.078, 2.858, 21.741], [0.327, 9.403, 22.117], [5.57, 9.099, 18.016], [3.9, 10.472, 18.503], [9.141, 2.554, 16.326], [9.077, 1.382, 20.351], [2.015, 9.248, 17.986], [5.576, 9.356, 20.154], [7.347, 1.29, 16.732], [5.669, 10.543, 16.649], [5.578, 6.633, 20.349], [0.247, 5.319, 18.47], [7.325, 9.404, 22.114], [4.129, 1.065, 14.661], [7.328, 4.155, 22.115], [0.523, 0.601, 14.84], [0.324, 4.154, 22.112], [0.327, 5.522, 20.639], [9.078, 8.107, 21.742], [9.078, 6.634, 20.352], [2.718, 9.443, 14.186], [9.122, 3.882, 18.02], [7.375, 4.09, 14.281], [7.749, 9.813, 12.75], [8.927, 7.771, 16.549], [10.513, 7.124, 12.939], [4.013, 4.014, 14.144], [8.933, 0.339, 13.814], [3.615, 2.894, 17.728], [4.025, 6.722, 15.875], [9.396, 4.043, 14.444], [2.142, 10.955, 16.782]]}, "run_times": ["melt and quench of 2 cells with the learned potential PET-MAD, 64 runs (154 atoms): 2,175 to 4,203 s each on 4 vCPUs (AMD EPYC, Intel Xeon).", "r²SCAN relaxation, 128 runs (154 atoms): 75 to 1,168 s each on 16 vCPUs (AMD EPYC, Intel Xeon).", "HSE06 single point, 4 runs (154 atoms): 345 to 671 s each on 16 vCPUs (AMD EPYC, Intel Xeon)."]}